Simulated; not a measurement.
{"formula": "Ti5Ta5Nb2", "space_group": "P-1", "property": "Bader charges", "method": {"name": "r²SCAN, with Bader's analysis of the density", "program": "our DFT code", "known_error": "In our tests on over 100 crystals, our DFT code's and VASP's mean charges of an element differed by 0.01 e in the median, and by about 0.3 e at most, in perchlorates, where our DFT code's match a calculation with all the electrons."}, "notes": ["Sites are numbered by element in the order of the structure's list, and are given only where an element's atoms differ by 0.05 e or more.", "A Bader charge is not an oxidation state: in a salt it's usually smaller, and in an alloy it also counts how the atoms share the space.", "Our own script averages the atoms' charges, and gives any maximum of the density on a bond between two like atoms of a non-metal or metalloid to those atoms.", "Electrons between the atoms, as in an electride, count as an atom's unless the density has a maximum there.", "The values leave out spin–orbit coupling."], "values": {"mean_charges_e": {"Ti": 0.83, "Ta": -0.69, "Nb": -0.36}, "charges_of_unlike_sites_e": {"Ti1": 0.8, "Ti2": 0.9, "Ti3": 0.78, "Ta1": -0.37, "Ta2": -0.61, "Ta3": -0.93}, "mean_basin_volumes_Å3": {"Ti": 12.7, "Ta": 21.8, "Nb": 19.6}}, "structure": {"cell": {"a": 2.846, "b": 7.137, "c": 10.756, "alpha": 100.38, "beta": 94.43, "gamma": 97.48}, "sites": [["Ti", "1a", 0, 0, 0], ["Ti", "2i", 0.2286, 0.3319, 0.4138], ["Ti", "2i", 0.2894, 0.6586, 0.0854], ["Ta", "1f", 0.5, 0, 0.5], ["Ta", "2i", 0.0232, 0.3327, 0.6689], ["Ta", "2i", 0.4538, 0.6729, 0.8315], ["Nb", "2i", 0.2523, 0.0028, 0.7508]], "relaxed_in": "r²SCAN", "starting_structure": "a calculated one from the Alexandria database"}, "ground_state": {"method": "r²SCAN", "program": "our DFT code", "energy_above_hull_meV_per_atom": 62, "magnetic_order": "none"}, "run_times": {"this_property": ["Our DFT code, r²SCAN single point with Bader charges (12 atoms, 480 k-points): 42 s on 16 vCPUs (AMD EPYC)."]}}